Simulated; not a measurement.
{"formula": "Mn5Rh6Sn", "space_group": "Immm", "property": "Mössbauer parameters", "of": {"nucleus": "119Sn"}, "method": {"name": "r²SCAN", "program": "dft", "known_error": "In our tests its isomer shifts missed 27 measured ones by 0.12 mm/s on average, and its splittings were typically a quarter off, and too large for tin(II)."}, "notes": ["The parameters are for atoms at rest. Velocities are for the γ ray of 23.87 keV. The splitting has the sign of eQVzz, for the excited level's tabulated quadrupole moment Q of −132 mb (Stone, IAEA, INDC(NDS)-0833, 2021).", "The hyperfine field rests on the calculated magnetic order, leaves out its orbital and dipolar parts, and isn't given as a value. At Sb in Pd₂MnSb it was 15% too large (Phys. Rev. C 13, OSTI 7362589).", "The isomer shift is against CaSnO₃ or SnO₂, from the density at the nucleus by a straight line that is fitted to the measured shifts of 27 sites. How well it ranks similar crystals hasn't been tested.", "Spin–orbit coupling is left out, which can move the gradients at and beside Sn. In our tests it moved some heavy elements' by next to nothing, and Bi's in Bi₂Se₃ by over half.", "The gradients are those of the magnetic state, whose order, uneven filling of the orbitals or slight distortion can give a site a gradient or an asymmetry that the structure's symmetry forbids.", "The remaining notes are on the crystal's structure and ground state.", "r²SCAN can give a metal moments that are too large, or that the real one lacks, and can choose the wrong order.", "r²SCAN's large moments on Mn made several metals' volumes over 5% too large in our tests."], "caution": "The crystal's structure or ground state is in some doubt; see the notes after the results.", "structure": {"cell": {"a": 4.3, "b": 6.225, "c": 12.969}, "sites": [["Mn", "2a", 0, 0, 0], ["Mn", "4i", 0, 0, 0.3304], ["Mn", "4j", 0.5, 0, 0.1679], ["Rh", "4h", 0, 0.2562, 0.5], ["Rh", "8l", 0, 0.2474, 0.1671], ["Sn", "2d", 0.5, 0, 0.5]], "relaxed_in": "r²SCAN", "starting_structure": "a calculated one from the Alexandria database"}, "values": {"sites": {"Sn": {"isomer_shift_mm_per_s": 1.32, "quadrupole_splitting_mm_per_s": 0.08, "Vzz_1e21_V_per_m2": -0.98, "asymmetry": 0.36, "Vzz_axis": "along c", "contact_hyperfine_field_T": null}}}, "ground_state": {"method": "r²SCAN", "program": "dft", "energy_above_hull_meV_per_atom": 4, "magnetic_order": "antiferromagnetic"}, "notes_on_the_results": {"notes": ["At Sn the calculation gives a contact hyperfine field of size 6.4 T.", "By Löwdin's projections, Sn's valence shell holds 1.34 s and 2.95 p electrons, of which the p orbital along the axis of Vzz holds 1.00 electrons, and the two across it 0.98 each on average. These counts move charge from anions to cations, so they compare only between sites with like neighbours, and to about 0.03 electron. In our tests an imbalance of under 0.2 electron followed the gradient poorly. In a few test crystals an s electron was worth about +3.6 mm/s of shift, and a p electron −0.4.", "The remaining notes are on the crystal's structure and ground state.", "In its magnetic order, a distortion shifts atoms by up to 0.02 Å, which is averaged out in the structure that is given."]}, "run_times": {"this_property": ["r²SCAN single point with electric field gradients, 2 runs (24 atoms, spin-polarised): 1.7 min (270 k-points) and 3.6 min (576 k-points) on 16 vCPUs.", "r²SCAN single point (24 atoms, 270 k-points, spin-polarised): 1.8 min on 16 vCPUs (AMD EPYC).", "Together these used 1.9 vCPU-hours."]}}